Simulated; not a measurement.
{"formula": "Sr2Cu2ZnO2S2", "space_group": "I4/mmm", "property": "vacancy", "of": {"defect": "O vacancy", "charge": 0}, "method": {"name": "r²SCAN supercell, relaxed in a fixed cell", "program": "dft", "known_error": "In 25 pure metals the vacancy's energy was 0.3 eV from the measured one on average and up to 1.1 eV off, and O's in twelve oxides 0.8 eV and up to 1.9; no alloy or metallic compound was checked, and of magnetic compounds only two oxides, whose O vacancies were 0.3 and 0.9 eV too high."}, "notes": ["It is in a supercell of 81 atoms that repeats every 12.0 Å.", "In the compound the chemical potential of O is at most its element's, and wherever it is lower, the vacancy costs less by as much.", "Only the neutral defect was calculated, though in a crystal with a gap a charged one may cost less.", "The remaining notes are on the crystal's structure and ground state.", "r²SCAN puts Cu's and Ag's filled d levels too high, so such a compound's gap is typically 0.6 to 1.1 eV too narrow, and can close."], "values": {"formation_energy_with_its_atom_put_in_its_element_eV": 5.03, "the_same_with_no_atom_moved_eV": 5.24, "element_as": "O₂ molecules", "change_of_net_moment_muB": 0.0}, "structure": {"cell": {"a": 3.99, "c": 17.769}, "sites": [["Sr", "4e", 0, 0, 0.4081], ["Cu", "4d", 0, 0.5, 0.25], ["Zn", "2a", 0, 0, 0], ["O", "4c", 0, 0.5, 0], ["S", "4e", 0, 0, 0.1737]], "relaxed_in": "r²SCAN", "starting_structure": "a calculated one from the Materials Project"}, "ground_state": {"method": "r²SCAN", "program": "dft", "energy_above_hull_meV_per_atom": 76, "magnetic_order": "none"}, "notes_on_the_results": {"notes": ["Relaxing moves the nearest atoms: 2 Zn by 0.21 Å inwards. The only distance that shortens by 0.4 Å or more, to under 3.6 Å, is Zn–Zn, from 3.99 to 3.58 Å.", "The crystal's gap in r²SCAN is 1.28 eV, and the vacancy leaves 2.0 electrons in it, about 0.5 eV above the valence band (from 0.2 to 0.6 eV in this cell).", "A learned potential (PET-OMat) gave DFT its first guess, and found no other low minimum by pushing the atoms around this vacancy."]}, "run_times": {"this_property": ["The learned potential PET-OMat, relaxations of a supercell with a vacancy (80 atoms, 1 defect position): 31 s on 16 vCPUs (Intel Xeon).", "r²SCAN relaxation in a fixed cell, 2 runs (2×2×2 k-mesh): 41 s (80 atoms, 6 steps) and 42 s (81 atoms, 5 steps) on 16 vCPUs (Intel Xeon).", "r²SCAN single point, 4 runs (80 atoms): from 25 s (2×2×2 k-mesh) to 51 s (2×2×2 k-mesh, spin-polarised) on 16 vCPUs (Intel Xeon), summing to 2.5 min.", "r²SCAN single point, 2 runs (9 atoms): 6 s (72 k-points) and 8 s (144 k-points) on 4 vCPUs (Intel Xeon).", "Together these used 71 vCPU-minutes.", "Its runs, timed or not, include those on the perfect crystal, but not any shared ones behind its element's energy."]}}